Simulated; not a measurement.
{"material": "amorphous Sn₃₇In₃₁Si₂₃Hf₉ oxide", "nominal_atomic_percent": {"Hf": 3.16, "In": 10.9, "O": 64.85, "Si": 8.08, "Sn": 13.01}, "how_its_cells_were_made": "The learned potential PET-MAD-S 1.6 cooled 6 melts of about 100 atoms (starting temperature 3300 to 4100 K) at 74 to 91 K/ps, with its pressure corrected to DFT's, to 45% of their starting temperature, and then to 300 K in a few ps. VASP, in r²SCAN+rVV10 without spin, then relaxed each glass's atoms and volume at 0 K. Springs kept the hot anions from pairing. So fast a quench leaves more disorder than a real glass has, and the composition may really crystallise or unmix.", "cell": "Number 6 of 6. One cell's values scatter about the glass's.", "atoms_in_the_cell": {"Hf": 3, "In": 12, "O": 66, "Si": 8, "Sn": 13}, "structure": {"method": "A learned potential's quench, last relaxed in r²SCAN+rVV10 by our DFT code.", "cubic_cell_side_angstrom": 10.909, "positions_angstrom": {"Hf": [[9.57, 2.84, 3.88], [3.11, 8.55, 1.64], [5.93, 0.24, 1.08]], "In": [[9.83, 4.89, 6.23], [6.19, 8.31, 9.42], [1.34, 1.68, 10.1], [7.83, 5.18, 8.93], [2.15, 6.87, 6.37], [4.77, 3.05, 10.12], [6.94, 3.19, 5.82], [1.9, 3.94, 7.98], [5.0, 8.75, 4.92], [9.04, 0.04, 10.4], [1.69, 3.88, 4.53], [7.15, 6.0, 3.96]], "O": [[6.65, 4.07, 10.47], [8.92, 10.8, 8.24], [9.01, 3.89, 2.05], [4.25, 7.51, 6.38], [1.97, 7.89, 0.08], [5.18, 0.89, 10.0], [0.33, 3.43, 9.35], [0.67, 7.3, 5.08], [0.66, 2.24, 3.57], [6.71, 9.94, 5.33], [7.62, 8.55, 7.85], [10.11, 2.67, 5.96], [3.92, 5.0, 10.44], [5.55, 4.84, 5.04], [9.22, 8.25, 5.73], [3.18, 3.83, 2.8], [6.97, 7.02, 0.16], [9.13, 10.77, 5.47], [7.6, 1.35, 0.94], [4.71, 2.21, 1.21], [4.02, 10.49, 5.04], [0.93, 4.96, 6.48], [3.3, 1.31, 3.29], [5.46, 7.26, 3.64], [9.54, 9.68, 1.21], [3.28, 5.62, 7.84], [9.71, 7.11, 0.5], [7.73, 2.04, 4.27], [7.04, 6.79, 5.98], [2.04, 8.08, 8.14], [0.56, 7.39, 2.42], [5.46, 9.94, 8.21], [2.73, 2.94, 6.24], [2.96, 2.68, 9.24], [10.73, 4.73, 3.85], [7.34, 1.53, 7.04], [1.42, 9.95, 1.58], [5.18, 3.63, 7.31], [10.8, 9.55, 9.77], [8.76, 2.07, 9.62], [9.53, 0.93, 2.99], [7.17, 9.65, 2.48], [9.32, 4.77, 10.31], [0.51, 9.7, 6.48], [4.51, 9.8, 1.29], [8.59, 6.89, 2.8], [4.44, 7.62, 10.31], [8.34, 4.49, 4.79], [0.48, 1.0, 8.28], [5.8, 0.63, 3.18], [3.75, 6.62, 1.77], [0.53, 4.8, 0.88], [2.88, 10.61, 9.18], [8.37, 3.83, 7.47], [0.98, 5.81, 9.37], [2.6, 8.49, 3.6], [10.62, 1.2, 0.42], [2.89, 5.59, 4.78], [4.98, 2.07, 5.2], [2.07, 1.88, 1.19], [9.12, 6.4, 7.61], [4.31, 1.15, 7.48], [5.91, 5.04, 2.26], [0.01, 9.48, 3.97], [7.16, 9.71, 10.75], [6.11, 6.23, 8.53]], "Si": [[1.01, 8.17, 3.8], [8.26, 7.51, 6.78], [3.34, 2.38, 2.07], [4.54, 0.82, 4.2], [0.07, 4.78, 10.25], [4.22, 2.47, 6.61], [10.2, 9.54, 5.46], [4.39, 0.18, 8.76]], "Sn": [[10.18, 5.73, 2.14], [0.5, 0.74, 2.21], [5.14, 5.78, 6.83], [8.09, 8.28, 1.32], [4.28, 5.53, 3.41], [0.18, 8.57, 0.57], [5.31, 5.96, 0.55], [2.79, 6.74, 9.53], [1.15, 9.93, 8.29], [7.81, 0.09, 3.86], [8.31, 3.11, 0.35], [9.38, 1.85, 7.7], [7.27, 10.47, 7.16]]}}, "density": {"method": "The volume that VASP's r²SCAN+rVV10 gave after the learned potential's quench.", "known_error": "It was 4% from the measured density (root mean square) in 45 oxide glasses and dense films.", "g_per_cm3": 6.06}, "thermal_conductivity": {"method": "Calculated by the harmonic theory of Allen and Feldman, in r²SCAN+rVV10 without spin, by our plane-wave PAW DFT code. That relaxed the cell's atoms again at its volume, to 0.003 eV/Å, and found its force constants by perturbation theory, at 500 eV and Γ. They were interpolated to 4×4×4 wavevectors, with the long-ranged forces of the Born charges. A mode's diffusivity sums its couplings to the others by the heat flux, and we gave that sum's delta function a Gaussian's standard deviation of 1.2 meV, which is four spacings of the lower half of the modes. The modes have Bose–Einstein statistics, and the structure is frozen at every temperature. Anharmonicity, the long free paths of sound waves, any electrons' heat and a film's interfaces are left out.", "known_error": "It usually reads low, and it failed its check on films. For about 55 bulk oxide glasses at room temperature, it gave a median 0.8 of the measured value, and 0.65 to 1.1 for eight in ten. About a quarter of those were measured as diffusivities, which we multiplied by our own heat capacities. For 19 oxide and nitride films the median was 0.8 too, but that range was 0.5 to 1.6, and it predicted the changes between one laboratory's films no better than assuming none. In–Zn and In–Ga–Zn oxides read 0.45 to 0.75, and no oxide of Hf or Zr could be checked. Other temperatures are nearly unchecked, and the cold values can be much lower still, as Si₃N₄'s was at 100 K.", "at_300_k_w_per_m_k": 0.7, "along_x_y_and_z_at_300_k_w_per_m_k": [0.677, 0.706, 0.719], "by_temperature_w_per_m_k": {"100 K": 0.383, "150 K": 0.511, "200 K": 0.598, "250 K": 0.658, "300 K": 0.7, "400 K": 0.752, "500 K": 0.781, "600 K": 0.799}}, "dielectric_response": {"method": "Perturbation theory in r²SCAN+rVV10 by our DFT code, on a shifted 2×2×2 mesh, with the ions' part from the harmonic modes at Γ. One soft mode can dominate that part in a cell.", "known_error": "These weren't themselves checked against measurements. In 356 oxide cells both constants were a median 2% above those of a method in VASP, whose static constant erred by about 25% against measured oxides. That one was 1.6 to 1.8 times too high for five of nine films with much La or Zr, and only 0.4 to 0.6 of the four highest measured constants, those of Nb₂O₅, SrTa₂O₆, LaLuO₃ and a bismuth borate.", "electronic_dielectric_constant": 3.82, "static_dielectric_constant": 12.1, "mean_born_charges_e": {"Hf": 4.87, "In": 3.29, "O": -2.03, "Si": 3.41, "Sn": 4.06}}, "run_times": ["r²SCAN+rVV10 relaxation, perturbation theory with a field and Allen–Feldman sums in our DFT code (102 atoms): 624 s on 16 vCPUs (AMD EPYC)."]}